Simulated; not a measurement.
{"formula": "NaEuVO4", "space_group": "Cmcm", "property": "relaxed structure and formation energy", "method": {"name": "r²SCAN", "program": "dft", "known_error": "On oxides and halides in our tests, it missed measured formation enthalpies by 0.07 eV per atom and volumes by 1% on average. Its competing phases and elements may have used any of our builds. Put on one zero, their energies agreed within 0.13 meV per atom in nine of ten, but about one magnetic run in fifty ended in another state."}, "notes": ["A learned potential took the relaxation's first steps, and DFT finished it. No distortion of lower symmetry was looked for, except any that an order of spins or orbitals brings, so the crystal may be unstable against one.", "The hull is built from a list of measured and predicted phases of these elements, in the same method. Most of those were relaxed by a learned potential and then loosely by DFT, which in a few left the potential's cell as it was.", "In our tests the cohesive energies of 22 transition metals missed by 0.4 eV per atom on average, and a compound carries its elements' errors in proportion.", "A label such as O1 counts that element's sites, in the structure's order.", "The formation energy is relative to bcc Na, distorted bcc Eu (antiferromagnetic in r²SCAN), bcc V and O₂ molecules.", "Our list of phases has no other structure of this formula, so none was compared.", "r²SCAN can make the volume of a compound of divalent Eu 5% too small.", "r²SCAN can choose the wrong magnetic order in a metal."], "caution": "Some of these results are doubtful; see the notes after them.", "structure": {"cell": {"a": 6.019, "b": 9.441, "c": 7.297}, "sites": [["Na", "4c", 0, 0.3242, 0.25], ["Eu", "4a", 0, 0, 0], ["V", "4c", 0, 0.6452, 0.25], ["O", "8f", 0, 0.2517, 0.5581], ["O", "8g", 0.2352, 0.5348, 0.25]], "relaxed_in": "r²SCAN", "before_relaxation": {"source": "a calculated one from the Open Quantum Materials Database", "space_group": "Cmcm", "cell": {"a": 5.894, "b": 9.318, "c": 7.211}, "sites": [["Na", "4c", 0, 0.3201, 0.25], ["Eu", "4a", 0, 0, 0], ["V", "4c", 0, 0.6441, 0.25], ["O", "8f", 0, 0.2515, 0.5548], ["O", "8g", 0.2389, 0.5323, 0.25]]}}, "values": {"formation_energy_eV_per_atom": -2.81, "energy_above_hull_meV_per_atom": 18, "cohesive_energy_eV_per_atom": 5.57, "band_gap_eV": 0.0, "states_at_fermi_level_per_eV_per_atom": 0.11, "unenhanced_sommerfeld_coefficient_mJ_per_K2_per_mol_of_atoms": 0.25, "density_g_per_cm3": 4.64, "volume_Å3_per_atom": 14.81, "magnetic_order": "ferromagnetic", "kind_of_order_is_decided_in_this_method": true, "net_moment_μB_per_formula_unit": 7.0, "dimensions_of_bonding": 3, "is_polar": false, "nearest_neighbours_Å": {"V–O": 1.71, "Na–O": 2.35, "Eu–O": 2.41}, "neighbours": {"Na": "6 O (2 at 2.35, 2 at 2.44 and 2 at 3.16 Å) and 1 V at 3.03 Å [4 more O at 3.40 Å]", "Eu": "6 O (2 at 2.41 and 4 at 2.44 Å) [EuO₆ octahedron, angles 81 to 99°]", "V": "4 O (2 at 1.71 and 2 at 1.76 Å) [VO₄ tetrahedron]", "O1": "1 V at 1.71 Å, 1 Na at 2.35 Å and 1 Eu at 2.41 Å", "O2": "1 V at 1.76 Å, 2 Na at 2.44 and 3.16 Å and 2 Eu at 2.44 Å"}, "shortest_distances_of_other_pairs_Å": {"Na–Eu": 3.56, "Eu–Eu": 3.65, "Eu–V": 3.78}, "lowest_mixture_of_other_formulas": [{"formula": "Eu2VO5", "space_group": "C2/c", "share_of_atoms": 0.381, "formation_energy_eV_per_atom": -3.15, "structure_is_by_analogy": true}, {"formula": "Na3VO4", "space_group": "Pmn2_1", "share_of_atoms": 0.381, "formation_energy_eV_per_atom": -2.343, "structure_is_from": "the Materials Project"}, {"formula": "EuVO3", "space_group": "Pnma", "share_of_atoms": 0.238, "formation_energy_eV_per_atom": -3.09, "structure_is_from": "the Materials Project"}], "energy_above_that_mixture_meV_per_atom": 18}, "notes_on_the_results": {"notes": ["The states at the Fermi level are averaged over about 0.1 eV. Its bands overlap so little that this average may be what gives it most of them, so they and the Sommerfeld coefficient are only rough.", "Through its 6 O, Na shares faces with 2 Eu, an edge with 1 V, and corners with 4 Na (Na–O–Na 175°), 4 Eu and 4 V. Through its 6 O, Eu shares faces with 2 Na, edges with 2 Eu, and corners with 4 Na and 6 V. Through its 4 O, V shares an edge with 1 Na, and corners with 4 Na and 6 Eu.", "The relaxed crystal is itself among the listed phases, one built by analogy with a form of NaCaVO₄.", "It has no gap, as the valence and conduction bands overlap, by at least 0.03 eV. r²SCAN puts europium's filled 4f states too high, which often closes a gap, and then makes its magnetic order unreliable. In that functional the crystal's electrons nearly fill whole bands, so the real one may well be a semiconductor."]}, "run_times": {"relaxation_and_ground_state": ["The learned potential PET-OMat, first guess at the structure, which DFT may not use (14 atoms): 8 s on 4 vCPUs (AMD EPYC).", "r²SCAN single point, 7 runs (14 atoms, spin-polarised): from 22 s (48 k-points) to 45 s (96 k-points, light settings) on 4 vCPUs (Intel Xeon), summing to 3.6 min.", "r²SCAN single point, 11 runs (spin-polarised): from 8 s (28 atoms, 64 k-points, light settings) to 2.4 min (28 atoms, 256 k-points) on 16 vCPUs, summing to 5.6 min.", "r²SCAN relaxation, 2 runs (spin-polarised): 21 s (28 atoms, 45 k-points, 5 steps) and 27 s (14 atoms, 192 k-points, 6 steps) on 16 vCPUs.", "r²SCAN single point with band energies, 3 runs (14 atoms, 512 k-points, spin-polarised): from 15 s (bands at 8 k-points) to 57 s (bands at 210 k-points) on 16 vCPUs, summing to 90 s.", "Together these used 2.4 vCPU-hours."]}}